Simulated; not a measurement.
{"formula": "MgZr3C2", "space_group": "P6_3/mmc", "property": "surface energy and work function", "of": {"face": "(0 0 0 1)", "terminations": ["Zr, with C at 1.16 Å beneath it as cut", "Mg, with Zr at 2.75 Å beneath it as cut"]}, "method": {"name": "r²SCAN on a slab", "program": "dft", "known_error": "In our r²SCAN tests, work functions were 0.2 eV too low on average and up to 0.7 (37 faces of 16 crystals), and five elements' mean surface energies within 21% of measurement; compounds' are untested."}, "notes": ["The surface stress is rough: in our test on one face of a metal, it went from 0.8 to 1.9 N/m with the mesh and the thickness.", "The cut breaks 31.0 Mg–Zr (3.36 Å) bonds per nm², for the two new faces together.", "The slab's two sides differ, so its energy and stress are their means, and any pair of numbers is in the order of the terminations.", "The slab is bare and stoichiometric. A learned potential (PET-OMat) chose its cut and starting positions, from which r²SCAN relaxed it, with its middle held. A reconstruction may have been missed, and no other thickness was tried."], "structure": {"cell": {"a": 3.344, "c": 21.312}, "sites": [["Mg", "2b", 0, 0, 0.25], ["Zr", "2a", 0, 0, 0], ["Zr", "4f", "1/3", "2/3", 0.121], ["C", "4f", "1/3", "2/3", 0.5667]], "relaxed_in": "r²SCAN", "starting_structure": "a calculated one, made by putting other elements into a structure from the Materials Project or the Crystallography Open Database and relaxing it with the learned potential PET-OMat", "slab": {"atoms": 12, "thickness_A": 21.3, "surface_cell": {"a": 3.34, "b": 3.34, "gamma": 120.0}}}, "values": {"mean_surface_energy_J_per_m2": 1.21, "work_function_eV": [4.54, 4.02], "mean_tensile_surface_stress_averaged_over_directions_N_per_m": 0.6, "outer_atoms_move_out_from_slab_middle_A": [{"Zr": -0.03}, {"Mg": -0.11}]}, "ground_state": {"method": "r²SCAN", "program": "dft", "energy_above_hull_meV_per_atom": 21, "magnetic_order": "none"}, "run_times": {"this_property": ["The learned potential PET-OMat, first guess at the structure, which DFT may not use (12 atoms): 10 s on 4 vCPUs (Intel Xeon).", "The learned potential PET-OMat, screening and relaxations of candidate slabs, 4 runs: from 70 s (at most 112 atoms, 1 face) to 2.7 min (at most 112 atoms, 12 faces) on 16 vCPUs (AMD EPYC), summing to 7.3 min.", "r²SCAN relaxation in a fixed cell, 3 runs (cell with vacuum): from 31 s (12 atoms, 121 k-points, 4 steps) to 1.9 min (48 atoms, 22 k-points, 7 steps) on 16 vCPUs, summing to 3.8 min.", "r²SCAN single point (12 atoms, 289 k-points, cell with vacuum): 35 s on 4 vCPUs (Intel Xeon).", "r²SCAN single point, 5 runs: from 13 s (12 atoms, 1,156 k-points) to 3.9 min (48 atoms, 51 k-points, cell with vacuum) on 16 vCPUs, summing to 6.3 min.", "Together these used 4.7 vCPU-hours.", "These runs were for 3 cuts of its faces together."]}}